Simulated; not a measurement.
{"formula": "CsRbTeF6", "space_group": "P3", "property": "elastic stiffness", "method": {"name": "r²SCAN, from the stresses under strains of about 1% with the atoms relaxed, at 0 K", "program": "dft", "known_error": "In our tests of r²SCAN on semiconductors and insulators without moments, the bulk modulus was typically 6% from the measured one (167 crystals), and the shear modulus 4%, mostly too high (57)."}, "notes": ["The constants are the independent ones, in Voigt's notation, with x along a and y in the plane of a and b.", "The first three moduli are a polycrystal's, as Hill's means of Reuss's and Voigt's bounds, and they give the sound speeds and the Debye temperature. The hydrostatic bulk modulus is a single crystal's, in the limit of zero pressure. The minimum conductivity is Cahill's estimate of what vibrations alone would carry in the same solid fully disordered, at high temperature, and isn't the crystal's.", "An elastically stable crystal can still have unstable vibrations.", "The values leave out spin–orbit coupling.", "The remaining notes are on the crystal's structure and ground state.", "The gap of a halide in r²SCAN is typically 25 to 35% too narrow, by our tests.", "With spin–orbit coupling a gap in r²SCAN is usually too narrow, so it needn't be nearer the real one than the gap without."], "values": {"bulk_modulus_GPa": 25.5, "shear_modulus_GPa": 9.9, "young_modulus_GPa": 26.3, "poisson_ratio": 0.33, "elastically_stable": true, "elastic_constants_GPa": {"C11": 37.9, "C12": 23.4, "C13": 18.2, "C33": 35.4, "C44": 13.8, "C14": -0.1, "C15": -1.2}, "density_g_per_cm3": 4.52, "hydrostatic_bulk_modulus_GPa": 25.4, "bulk_modulus_bounds_GPa": [25.4, 25.6], "shear_modulus_bounds_GPa": [9.4, 10.4], "universal_anisotropy_index": 0.54, "bulk_over_shear_modulus": 2.58, "young_moduli_along_x_y_z_GPa": [21.4, 21.4, 24.6], "linear_compressibilities_along_x_y_z_per_TPa": [11.4, 11.4, 16.5], "longitudinal_sound_speed_km_per_s": 2.93, "transverse_sound_speed_km_per_s": 1.48, "mean_sound_speed_km_per_s": 1.66, "debye_temperature_K": 186, "minimum_lattice_thermal_conductivity_W_per_m_K": 0.46}, "structure": {"cell": {"a": 6.656, "c": 4.407}, "sites": [["Cs", "1a", 0, 0, 0], ["Rb", "1b", "1/3", "2/3", 0.3912], ["Te", "1c", "2/3", "1/3", 0.7619], ["F", "3d", 0.022, 0.4527, 0.8887], ["F", "3d", 0.4108, 0.2462, 0.4705]], "relaxed_in": "r²SCAN", "starting_structure": "a calculated one from the Alexandria database"}, "ground_state": {"method": "r²SCAN", "program": "dft", "energy_above_hull_meV_per_atom": 3, "magnetic_order": "none"}, "run_times": {"this_property": ["r²SCAN relaxation in a fixed cell for the elastic constants, 5 runs (9 atoms, 144 k-points): from 9 s (3 steps) to 64 s (6 steps) on 16 vCPUs (Intel Xeon), summing to 2.7 min."]}}